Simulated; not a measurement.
{"formula": "Ca2NiGa3", "space_group": "Cm", "property": "plasma frequency and Fermi velocity", "method": {"name": "r²SCAN", "program": "The DFT code and BoltzTraP2 26.3.1", "known_error": "In our tests on 28 metals, its plasma frequencies missed the measured ones by 13% in the median and were mostly too high, most of all in the magnets Fe and FeSn, at 1.7 and 2.6 times the measured."}, "notes": ["BoltzTraP2 interpolated the bands from 518 irreducible k-points. The sums over the Fermi surface are at 300 K, without spin–orbit coupling. The plasma frequency is Drude's, unscreened. All electrons are taken to have one mean free path λ, which isn't calculated. Correlations that make electrons heavier are left out."], "values": {"plasma_frequency_eV": 3.8, "rms_fermi_velocity_1e5_m_per_s": 5.5, "resistivity_times_mean_free_path_1e-16_ohm_m2": 20.2, "lowest_plasma_frequency_eV": 2.75, "highest_plasma_frequency_eV": 4.32, "resistivity_times_mean_free_path_along_best_axis_1e-16_ohm_m2": 15.1, "resistivity_times_mean_free_path_along_worst_axis_1e-16_ohm_m2": 33.9}, "structure": {"cell": {"a": 10.449, "b": 4.312, "c": 7.173, "beta": 132.58}, "sites": [["Ca", "2a", 0, 0, 0], ["Ca", "2a", 0.1097, 0, 0.5977], ["Ni", "2a", 0.3914, 0, 0.5699], ["Ga", "2a", 0.3817, 0, 0.2074], ["Ga", "2a", 0.6934, 0, 0.9846], ["Ga", "2a", 0.7388, 0, 0.4141]], "relaxed_in": "r²SCAN", "starting_structure": "a calculated one from the Alexandria database"}, "ground_state": {"method": "r²SCAN", "program": "dft", "energy_above_hull_meV_per_atom": 41, "magnetic_order": "none"}, "notes_on_the_results": {"notes": ["The plasma frequency is 4.32 eV along b, 4.13 at 5° from the normal to the bc plane and 2.75 at 5° from c, with a root mean square of 3.80. On their own k-mesh, these sums have 0.36 states per eV and atom at the Fermi level.", "The resistivity times λ is 15.1 × 10⁻¹⁶ Ω m² along b, 19.0 at 7° from the normal to the bc plane and 33.9 at 7° from c, with a harmonic mean of 20.2."]}, "run_times": {"this_property": ["r²SCAN single point with band energies (6 atoms, 360 k-points, bands at 176 k-points): 38 s on 4 vCPUs (AMD EPYC).", "r²SCAN single point with band energies, 2 runs (6 atoms, 360 k-points): 17 s (bands at 320 k-points) and 21 s (bands at 518 k-points) on 16 vCPUs (AMD EPYC).", "BoltzTraP2, band interpolation and Boltzmann transport, 2 runs (6 atoms): 7 s (3 bands, 176 irreducible k-points) and 7 s (4 bands, 518 irreducible k-points) on 4 vCPUs (AMD EPYC).", "Together these used 14 vCPU-minutes."]}}